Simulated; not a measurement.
{"property": "binding energies and charge levels of a defect pair", "host": "monoclinic HfO₂", "formula": "HfO2", "space_group": "P2_1/c", "defect": "Lu on a site of Hf next to Zr on a site of Hf", "symbol": "Lu_Hf–Zr_Hf", "method": "The defects' values and the gaps are calculated by DFT, and not measured. The main ones are the hybrid HSE06's, with PBE0's and r²SCAN's beside them where those were obtained. The program is the DFT code, a plane-wave PAW code, at 420 eV, with one mean-value k-point in each supercell. In every functional the cell is held at r²SCAN's lattice, and the host's sites and the distances between them are r²SCAN's. At each charge r²SCAN relaxed many starts in the small cell (sites, bonds made or broken, spins and random moves), and the best of those in the main cell. HSE06 then relaxed the best few at the charges that might be stable, with further starts where a carrier might settle on one atom. PBE0, whose gap is wider, relaxed HSE06's lowest states again. Charged cells have Kumagai and Oba's correction (Phys. Rev. B 89, 195205), by our own code, with the static permittivity. Band edges are the perfect crystal's in the same functional, a hybrid's from a coarse mesh plus r²SCAN's change to a fine one, and they aren't shifted to the measured gap. As a check of the size, r²SCAN's lowest structures were relaxed again in the large cell. There is no spin–orbit coupling, dispersion term or vibrational energy. Each run's spin is collinear and fixed. Open shells with no net spin were tried only on dangling bonds in a covalent crystal, or where some moments had turned over by themselves. Holes on separate anions were mostly tried only with parallel spins, so their net spin is undecided.", "known_error": "Against 60 measured levels of pairs, most of them in Si and none a deep one in an oxide, this method's HSE06 missed by 0.09 eV on average and by at most 0.42, so close levels or spins may be in the wrong order, and 14 of the 60 came out metastable or at or beyond a band's edge. Against 18 measured binding energies HSE06 missed by 0.21 eV on average and by at most 0.74, nearly always binding too strongly. Other functionals' values weren't checked against measurements. Levels in wide-gap oxides and nitrides are probably less sure, since they move with the share of exact exchange. The large cell moved about 95% of r²SCAN's levels and bindings by 0.09 eV or less, though it tends to move a layered host's further. Searching 61 defects again, with three times the random moves, found a lower state in HSE06 for 5 of them, by 0.2 to 0.5 eV, and at 7 of 183 stable charges.", "definitions": "The two parts are nearest neighbours of their kinds of site, and an interstitial lies beside its partner or on an atom beside it. A binding energy is the separate parts' energy less the pair's, so it's positive where they attract. At a fixed charge the parts share it in the cheapest way that their counted states allow, which may leave a hole (h⁺) or an electron (e⁻) to the crystal. At a given Fermi level each has its own stable charge, and electrons come and go at that level. A neutral defect is the lowest of its neutral state and its charged ones with their carriers given to the crystal, at the band's edge or self-trapped. Each charge has the lowest sites, shape and spin that were found for it, so a level may join states on unlike sites. Levels are thermodynamic. Stable charges, structures and unlabelled values are HSE06's. A level at or just beyond an edge is of a localised state, and may lie inside the real gap, above all where HSE06's is too narrow. Another functional's values are for the same charges, from its own valence band, and may lie outside its own gap. They're left out where no such state was obtained in it, or its lowest isn't counted. A state isn't counted if a carrier has over 30% of its weight spread on the far half of the atoms, so shallow, hydrogen-like levels are missing, and such a donor or acceptor shows as charged across the gap. Nor is one in which the host breaks down at an extreme charge, by joining its anions with more holes than the parts bring or by further atoms leaving their sites, though most that have a milder charge's shape do count, as do most pairs with v_O at +2. Such states weren't searched in full. A state's energy is its cell's less the perfect cell's, with its electrons exchanged at the valence band's top and no reservoir for its atoms. Its nearest atoms are in Å from its middle. An atom's moment is the spin in its share of the cell, which can be a neighbour's dangling bond's. A small v is a vacancy.", "notes_with_values_in_HSE06_unless_they_name_another_method": ["Some of these results are doubtful; see the notes after them."], "band_gap_eV": {"HSE06": 5.69, "PBE0": 6.45, "r2SCAN": 4.59}, "binding_energies": {"at_fixed_charge": [{"reaction": "Lu_Hf(+1) + Zr_Hf(0) → Lu_Hf–Zr_Hf(+1)", "binding_eV": {"HSE06": 0.02, "PBE0": 0.01}}, {"reaction": "Lu_Hf(0) + Zr_Hf(0) → Lu_Hf–Zr_Hf(0)", "binding_eV": {"HSE06": 0.0, "PBE0": 0.0}}, {"reaction": "Lu_Hf(-1) + Zr_Hf(0) → Lu_Hf–Zr_Hf(-1)", "binding_eV": {"HSE06": 0.02, "PBE0": 0.02, "r2SCAN": 0.02, "r2SCAN_in_the_large_cell": 0.02}}], "by_fermi_level_in_HSE06": [{"fermi_level": "the host's own trapped hole's", "reaction": "Lu_Hf(+1) + Zr_Hf(0) → Lu_Hf–Zr_Hf(+1)", "doubt": "Undecided, since in HSE06 it would move by -0.8 eV with the rearranged states that aren't counted.", "binding_eV": {"HSE06": 0.02}}, {"fermi_level": "mid-gap", "reaction": "Lu_Hf(-1) + Zr_Hf(0) → Lu_Hf–Zr_Hf(-1)", "binding_eV": {"HSE06": 0.02}}, {"fermi_level": "the conduction band's bottom", "reaction": "Lu_Hf(-1) + Zr_Hf(-1) → Lu_Hf–Zr_Hf(-1) + e⁻", "binding_eV": {"HSE06": -0.09}}], "between_neutral_defects_in_HSE06": {"binding_eV": {"HSE06": 0.0}, "with_their_carriers_in_the_crystal": []}, "further_apart_in_r2SCAN": {"charge": -1, "about": "Some pairings beyond nearest neighbours, on the nearest pair's kinds of site, each relaxed once at its spin, with no search. A negative energy means that it's bound more strongly.", "pairings": [{"sites_apart_Å": 4.54, "energy_above_the_nearest_pair_eV": {"r2SCAN": 0.01}}]}}, "stable_charges_in_HSE06": [1, 0, -1], "charge_transition_levels": [{"transition": "(+1/0)", "above_valence_band_eV": {"HSE06": 0.25, "PBE0": 0.62}, "below_conduction_band_in_HSE06_eV": 5.44}, {"transition": "(0/-1)", "above_valence_band_eV": {"HSE06": 0.47, "PBE0": 0.85}, "below_conduction_band_in_HSE06_eV": 5.22}], "parts_alone": {"Lu_Hf": {"stable_charges_in_HSE06": [1, 0, -1], "charge_transition_levels": [{"transition": "(+1/0)", "above_valence_band_eV": {"HSE06": 0.24, "PBE0": 0.62}, "below_conduction_band_in_HSE06_eV": 5.45}, {"transition": "(0/-1)", "above_valence_band_eV": {"HSE06": 0.49, "PBE0": 0.87}, "below_conduction_band_in_HSE06_eV": 5.2}]}, "Zr_Hf": {"stable_charges_in_HSE06": [0, -1], "charge_transition_levels": [{"transition": "(0/-1)", "above_valence_band_eV": {"HSE06": 5.58, "PBE0": 5.99, "r2SCAN": 4.71}, "below_conduction_band_in_HSE06_eV": 0.11}]}}, "states": [{"method": "HSE06", "charge": 1, "stable_for_fermi_levels_eV": [0.0, 0.25], "net_spin_μB": 2, "structure": "One Lu lies on a 7-fold site of Hf, with 7 O at 2.12 to 2.43 Å. One Zr lies on a 7-fold site of Hf, with 7 O at 2.07 to 2.18 Å. Those two atoms are 3.52 Å apart. Its largest moments, in μB, are 0.80 on O, 0.49 on O and 0.46 on O.", "energy_eV": {"HSE06": 12528.125}, "of_which_Kumagai_Oba_correction_eV": -0.008, "nearest_atoms": ["Lu 0.21 -1.18 -1.29", "Zr -0.21 1.18 1.29", "O 1.06 -0.39 0.84", "O 1.56 2.23 1.61", "O -0.80 2.62 -0.13", "O 2.12 -2.06 -1.00", "O -0.42 -2.60 -2.77", "O -1.22 2.64 2.51", "O 0.72 0.30 3.05", "O -1.70 -0.02 2.32", "O -1.30 0.11 -0.27", "O -0.85 -2.67 -0.07", "O 1.50 0.55 -1.92", "O -0.82 0.02 -2.98"], "next_state_found": {"method": "HSE06", "higher_by_eV": {"HSE06": 0.61}, "net_spin_μB": 0, "structure": "One Lu lies on a 7-fold site of Hf, with 7 O at 2.14 to 2.33 Å. One Zr lies on a 7-fold site of Hf, with 7 O at 2.00 to 2.26 Å. Those two atoms are 3.95 Å apart."}}, {"method": "HSE06", "charge": 0, "stable_for_fermi_levels_eV": [0.25, 0.47], "net_spin_μB": 1, "structure": "One Lu lies on a 7-fold site of Hf, with 7 O at 2.14 to 2.32 Å. One Zr lies on a 7-fold site of Hf, with 7 O at 2.01 to 2.26 Å. Those two atoms are 3.44 Å apart. Its largest moments, in μB, are 0.80 on O.", "energy_eV": {"HSE06": 12528.371}, "of_which_Kumagai_Oba_correction_eV": 0, "nearest_atoms": ["Lu 0.18 -1.12 -1.29", "Zr -0.18 1.12 1.29", "O 1.03 -0.33 0.61", "O 1.53 2.25 1.61", "O 2.07 -2.09 -1.04", "O 0.56 0.49 3.21", "O -0.82 2.62 -0.13", "O -1.76 0.00 2.30", "O -0.47 -2.58 -2.79", "O -0.91 -2.64 -0.08", "O -1.39 0.12 -0.29", "O 1.51 0.51 -2.05", "O -1.28 2.69 2.50", "O -0.87 0.06 -3.00"], "next_state_found": {"method": "HSE06", "higher_by_eV": {"HSE06": 0.02}, "net_spin_μB": 1, "structure": "One Lu lies on a 7-fold site of Hf, with 7 O at 2.14 to 2.33 Å. One Zr lies on a 7-fold site of Hf, with 7 O at 2.04 to 2.22 Å. Those two atoms are 4.17 Å apart. Its largest moments, in μB, are 0.80 on O."}}, {"method": "HSE06", "charge": -1, "stable_for_fermi_levels_eV": [0.47, 5.69], "net_spin_μB": 0, "structure": "One Lu lies on a 7-fold site of Hf, with 7 O at 2.14 to 2.33 Å. One Zr lies on a 7-fold site of Hf, with 7 O at 1.99 to 2.27 Å. Those two atoms are 3.93 Å apart.", "energy_eV": {"HSE06": 12528.843}, "of_which_Kumagai_Oba_correction_eV": 0.181, "nearest_atoms": ["Lu -1.44 -1.31 0.22", "Zr 1.44 1.31 -0.22", "O -0.25 0.31 -0.53", "O 0.30 2.85 0.50", "O 0.38 -2.39 0.54", "O 0.73 1.98 -2.14", "O 2.13 -0.16 1.21", "O 3.04 2.44 -1.20", "O -2.14 -2.82 -1.25", "O -0.67 -0.61 2.20", "O 2.55 -0.25 -1.42", "O -3.07 -0.12 1.26", "O 2.60 2.36 1.43", "O -2.59 -2.89 1.45", "O -2.62 -0.20 -1.46"]}, {"method": "HSE06", "charge": -2, "stable_for_fermi_levels_eV": null, "net_spin_μB": 1, "structure": "One Zr lies on a 7-fold site of Hf, with 7 O at 2.10 to 2.30 Å. One Lu lies on a 7-fold site of Hf, with 7 O at 2.14 to 2.33 Å. Those two atoms are 4.07 Å apart. Its largest moments, in μB, are 0.42 on Zr.", "energy_eV": {"HSE06": 12534.582}, "of_which_Kumagai_Oba_correction_eV": 0.517}, {"method": "HSE06", "charge": -3, "stable_for_fermi_levels_eV": null, "net_spin_μB": 0, "structure": "One Zr lies on a 7-fold site of Hf, with 7 O at 2.10 to 2.34 Å. One Lu lies on a 7-fold site of Hf, with 7 O at 2.14 to 2.34 Å. Those two atoms are 4.15 Å apart.", "energy_eV": {"HSE06": 12540.556}, "of_which_Kumagai_Oba_correction_eV": 1.028}, {"method": "HSE06", "charge": -5, "stable_for_fermi_levels_eV": null, "net_spin_μB": 0, "structure": "One Zr lies 0.39 Å from a 7-fold site of Hf, with 7 O at 2.11 to 2.46 Å. One Lu lies on a 7-fold site of Hf, with 7 O at 2.14 to 2.33 Å. Those two atoms are 4.32 Å apart.", "energy_eV": {"HSE06": 12553.324}, "of_which_Kumagai_Oba_correction_eV": 2.564}], "search": {"charges_tried": [-5, -4, -3, -2, -1, 0, 1, 2], "r2SCAN_relaxations_in_the_small_cell": 378, "r2SCAN_relaxations_in_the_main_cell": 33, "HSE06_relaxations": 31}, "host_crystal": {"lattice": "relaxed in r²SCAN", "primitive_cell_Å": ["5.1140 0.0000 -0.0063", "0.0000 5.1815 0.0000", "-0.8642 0.0000 5.2243"], "atoms_Å": ["Hf 0.8923 0.2168 1.5230", "Hf 3.3574 4.9648 3.6950", "Hf 3.7896 2.8075 1.0828", "Hf 0.4602 2.3740 4.1351", "O -0.1845 3.8465 2.7241", "O 4.4343 1.3350 2.4938", "O 4.0022 1.2557 5.1060", "O 0.2476 3.9258 0.1120", "O 1.6318 0.8613 3.4243", "O 2.6180 4.3202 1.7937", "O 2.1859 3.4521 4.4058", "O 2.0639 1.7294 0.8121"], "static_permittivity_in_r2SCAN_xx_yy_zz": [19.8, 18.3, 15.0], "supercells": {"small": {"atoms": 96, "nearest_image_Å": 10.6}, "main": {"atoms": 144, "nearest_image_Å": 12.4, "matrix": [[-1, 2, -1], [1, 2, 1], [2, -1, -1]], "k_point": [0.23, -0.23, -0.208]}, "large": {"atoms": 288, "nearest_image_Å": 15.9}}}, "notes_on_the_results": {"notes_with_values_in_HSE06_unless_they_name_another_method": ["Lu_Hf(+2) has a state in which atoms of the host have joined or left their sites to take the further holes, which isn't counted. It would lie under the less positive charges for a Fermi level below 0.54 eV.", "In HSE06 the host traps a hole by itself, 0.10 eV from the band's edge, so a further one that a defect holds no more than 0.05 eV deeper isn't counted."]}, "run_times": ["search of many r²SCAN relaxations, four at a time, in the small cell, 10 runs (96 atoms): 1,734 to 3,640 s each on 16 vCPUs (AMD EPYC).", "r²SCAN relaxation, in the main cell, 35 runs: 79 to 545 s each on 8 vCPUs (AMD EPYC, Intel Xeon).", "HSE06 band edges, in the primitive cell (12 atoms): 17 s on 32 vCPUs (AMD EPYC).", "r²SCAN band edges, in the primitive cell, 2 runs (12 atoms): 8 to 42 s each on 32 vCPUs (AMD EPYC).", "HSE06 relaxation, in the main cell, 32 runs: 7 to 45 s each on one H100.", "r²SCAN relaxation, in the large cell: 94 s on 32 vCPUs (AMD EPYC).", "r²SCAN relaxation, in the large cell, 4 runs: 8 to 23 s each on one H100.", "PBE0 relaxation, in the main cell, 6 runs: 7 to 16 s each on one H100.", "PBE0 band edges, in the primitive cell (12 atoms): 15 s on 32 vCPUs (AMD EPYC)."]}